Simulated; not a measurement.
{"formula": "SrAg2ZrCl8", "space_group": "P-1", "property": "refractive index and optical absorption", "method": {"name": "r²SCAN+rVV10 by independent particles, moved to HSE06's gap, without excitons, local fields, phonons or spin–orbit coupling", "program": "dft", "known_error": "In our tests on 54 crystals with direct gaps over 1.2 eV, it missed the refractive index measured below the gap by 3% on average, while Abbe numbers were about a quarter too high, and absorption near the edge was often only half the measured."}, "notes": ["The onsets share the error of HSE06's gap. In our tests on nine compounds of Cu with an early transition metal, HSE06 was usually too wide, by 0.3 eV on average, and in two such oxides of Ag it was within 0.25.", "Coordinates of k are in the reciprocal axes of the conventional cell.", "The remaining notes are on the crystal's structure and ground state.", "r²SCAN+rVV10 puts Cu's and Ag's filled d levels too high, so such a compound's gap is typically 1 to 2 eV too narrow, and can close."], "caution": "The crystal's structure or ground state is in some doubt; see the notes after the results.", "values": {"refractive_index_at_long_wavelengths": 1.88, "electronic_permittivity": 3.54, "refractive_index_at_589_nm": 1.93, "refractive_index_at_589_nm_by_polarisation": {"at 16° from b": 1.88, "at 19° from c": 1.94, "at 27° from a": 1.98}, "birefringence_at_long_wavelengths": 0.077, "birefringence_at_589_nm": 0.097, "abbe_number": 21, "onset_of_direct_absorption_at_1_per_μm_eV": 3.47, "onset_above_band_gap_eV": 0.14, "onset_of_direct_absorption_at_10_per_μm_eV": 4.22, "direct_absorption_at_589_nm_per_μm": 0, "efficiency_of_an_ideal_solar_cell_0.5_μm_thick_by_direct_absorption_percent": 1.3}, "structure": {"cell": {"a": 6.45, "b": 6.357, "c": 8.311, "alpha": 69.39, "beta": 87.93, "gamma": 78.91}, "sites": [["Ag", "2i", 0.4913, 0.2795, 0.2088], ["Sr", "1a", 0, 0, 0], ["Zr", "1b", 0, 0, 0.5], ["Cl", "2i", 0.063, 0.2823, 0.21], ["Cl", "2i", 0.1326, 0.224, 0.6495], ["Cl", "2i", 0.3567, 0.7806, 0.4997], ["Cl", "2i", 0.4159, 0.74, 0.0827]], "relaxed_in": "r²SCAN+rVV10", "starting_structure": "a calculated one from the Alexandria database"}, "ground_state": {"method": "r²SCAN+rVV10", "program": "dft", "energy_above_hull_meV_per_atom": 54, "magnetic_order": "none"}, "notes_on_the_results": {"notes": ["Every transition is moved up by 1.02 eV, which makes the least direct gap 3.47 eV, as in HSE06. The band gap in HSE06 is 3.33 eV, and without phonons nothing is absorbed between the two.", "The transition across r²SCAN+rVV10's least direct gap, at the zone-boundary point k = (0.5, 0, −0.5), is weak: its Kane energy 2|p|²/m is 0.28 eV, as a mean over polarisations. No transition at that point up to 3.0 eV higher has a mean Kane energy of 1 eV.", "Some polarisation reaches 1 per μm at 3.47 eV, and at 3.61 eV all of them do, a spread of 0.14 eV. The first polarisation lies at 38° from a and the last at 52° from c, 77° apart.", "Up to 10 eV, the mean ε₂, smoothed by 0.1 eV, has peaks of 1.2 at 4.4 eV, 1.1 at 5.0 eV, 2.6 at 6.0 eV and 4.5 at 8.7 eV.", "The remaining notes are on the crystal's structure and ground state.", "The crystal's relaxation moved far from the starting structure."]}, "run_times": {"this_property": ["HSE06 single point with band energies (12 atoms, 40 k-points, bands at 5 k-points): 36 s on 16 vCPUs (Intel Xeon).", "r²SCAN+rVV10 single point with independent-particle optics (12 atoms, 72 k-points, 36-point k-mesh for the optics, 125 bands, k·p interpolation between the k-points): 45 s on 16 vCPUs (Intel Xeon).", "r²SCAN+rVV10 single point with independent-particle optics (12 atoms, 72 k-points, 1 k-point for the optics, 32 empty bands): 12 s on 16 vCPUs (AMD EPYC).", "Together these used 25 vCPU-minutes."]}}